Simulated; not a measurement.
{"formula": "CsCN7", "space_group": "P2_12_12_1", "property": "Bader charges", "method": {"name": "r²SCAN, with Bader's analysis of the density", "program": "our DFT code", "known_error": "In our tests on over 100 crystals, our DFT code's and VASP's mean charges of an element differed by 0.01 e in the median, and by about 0.3 e at most, in perchlorates, where our DFT code's match a calculation with all the electrons."}, "notes": ["Sites are numbered by element in the order of the structure's list, and are given only where an element's atoms differ by 0.05 e or more.", "A Bader charge is not an oxidation state: in a salt it's usually smaller, and in an alloy it also counts how the atoms share the space.", "Our own script averages the atoms' charges, and gives any maximum of the density on a bond between two like atoms of a non-metal or metalloid to those atoms.", "The remaining notes are on the crystal's structure and ground state.", "The gap in r²SCAN is typically 20 to 30% too narrow, by our tests."], "values": {"mean_charges_e": {"Cs": 0.91, "C": 1.51, "N": -0.35}, "charges_of_unlike_sites_e": {"N1": -0.16, "N2": 0.11, "N3": -0.75, "N4": -0.76, "N5": -0.46, "N6": -0.2, "N7": -0.19}, "mean_basin_volumes_Å3": {"Cs": 37.5, "C": 5.6, "N": 14.6}}, "structure": {"cell": {"a": 4.32, "b": 7.229, "c": 18.715}, "sites": [["Cs", "4a", 0.0808, 0.1415, 0.1723], ["C", "4a", 0.1746, 0.8425, 0.887], ["N", "4a", 0.0409, 0.0413, 0.4761], ["N", "4a", 0.0439, 0.4273, 0.9874], ["N", "4a", 0.0462, 0.0018, 0.8663], ["N", "4a", 0.0767, 0.6974, 0.8495], ["N", "4a", 0.1087, 0.1801, 0.4416], ["N", "4a", 0.1259, 0.2712, 0.6968], ["N", "4a", 0.1442, 0.4505, 0.6868]], "relaxed_in": "r²SCAN", "starting_structure": "a measured one from the Crystallography Open Database"}, "ground_state": {"method": "r²SCAN", "program": "our DFT code", "energy_above_hull_meV_per_atom": 363, "magnetic_order": "none"}, "run_times": {"this_property": ["Our DFT code, r²SCAN single point with Bader charges (36 atoms, 80 k-points): 34 s on 16 vCPUs (AMD EPYC)."]}}